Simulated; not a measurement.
{"fragment": "CH2C(CH2)N", "formula": "C3H4N", "face": "TaSi₂(10-12)", "about": "Part of a network of reactions for the thermal atomic layer deposition of TaSi2 on itself. The slab was cut from the crystal at rev-vdW-DF2's lattice (a = 4.800, c = 6.586 Å), and is 7.6 Å thick, with its lowest 52% of atoms held and Si outermost. In rev-vdW-DF2 it had the lowest surface energy of 24 endings of 6 low-index faces that aren't polar, each in its smallest cell, at chemical potentials midway between those of the film's equilibria with its two neighbouring solids. In rev-vdW-DF2's tests of this slab with Cl, CO and an adatom, a finer k-mesh than the energies' moved an energy of adsorption by up to 0.009 eV (0.6%), a wider cell (where the site was the same) by 0.01 eV (0.7%), and more held layers by 0.06 eV (3.8%), where the percentages are of those energies' mean size.", "method": "Plane-wave PAW DFT. rev-vdW-DF2 made the structures and vibrations, from starts that learned potentials proposed, and r²SCAN+rVV10, optB88-vdW and RPBE are single points on those structures. optB88-vdW is close kin to rev-vdW-DF2, so their agreement shows little, and RPBE has no dispersion, so it binds large fragments too weakly. A star marks what is adsorbed. Each fragment is alone in its cell on a clean face, where a film that grows is crowded and rough. Energies are electronic, with no zero-point energy unless they say so. The slab is Ta27Si60, with its lowest 45 atoms held, in a cell of 1.53 nm² by 25 Å, with a dipole correction. Its k-mesh is 2×2 shifted for structures and 3×3 shifted for energies, which are extrapolated from a Gaussian smearing of 0.2 eV. Each energy had a search for lower electronic states. rev-vdW-DF2's also tested for a magnet, and the other methods have spin only where it found one. Free molecules and solids were relaxed in rev-vdW-DF2 too, in cells and meshes of their own, and each method has one cutoff for them and the slab. Atoms count as bonded within 1.22 times the sum of their covalent radii plus 0.1 Å, and hollows of different stacking aren't told apart. Wavenumbers are with the slab held still, so by the reduced mass the stretch of a bond to one of its atoms is too low, by up to about half where that atom is much the lighter.", "search": "The learned potential PET-MAD relaxed 112 starts, which were made by docking it at random sites. It then tried 64 changes to the lowest. Another learned potential relaxed 144 more starts. DFT relaxed 5 of the proposed structures.", "known_errors": ["Against 9 binding energies of H, O and small molecules on Ru, Rh and Ir, derived from measurements, the mean absolute error was 0.33 eV (29% of the mean size) in rev-vdW-DF2, 0.49 (43%) in r²SCAN+rVV10, 0.33 (29%) in optB88-vdW and 0.29 (25%) in RPBE. In rev-vdW-DF2, all of them were too strong. RPBE's error is mostly that of NH₃ and two alkanes, which it binds too weakly or not at all. In rev-vdW-DF2, 7 differences between them of over 0.2 eV (0.61 on average) were 25% off, and 100% had the right sign. So rev-vdW-DF2 missed our pass mark (0.2 eV and 25%, with differences under 50% off and 85% right in sign). Trends between faces are barely tested. No measured case had a halogen, a precursor or a large ligand, or was on Mo or a compound.", "A random 75 early fragments were searched again, about three times as hard and from another seed. In rev-vdW-DF2 that found a state over 0.1 eV lower (3% of a mean formation energy) in 6 of them, by at most 0.8 eV. The larger ones among them had had about 50 to 65 starts on PET-MAD, where later ones have 112."], "first_starts_that_became_something_else_on_PET-MAD": {"cyclo[C(CH2)CH2N]*": 10, "cyclo[C(N)CH2CH2]*": 1, "CH2CN* + CH2*": 1}, "formation_energy_eV": {"reaction": "3 CH4(g) + NH3(g) → CH2C(CH2)N* + 5.5 H2(g)", "rev-vdW-DF2": 2.46, "r²SCAN+rVV10": 2.85, "optB88-vdW": 2.35, "RPBE": 3.84, "range": "1.49 eV, 52% of their mean size (0.50 eV without RPBE)", "signs": "agree"}, "in_rev-vdW-DF2": {"bonded": "C to 1 Si; N to 2 Si and 1 Ta", "bonds_to_the_slab_Å": {"C5–Si(s)": [1.94], "N8–Si(s)": [1.84, 1.85], "N8–Ta(s)": [2.32]}, "own_bonds_Å": {"C1–H2": 1.09, "C1–H3": 1.09, "C1–C4": 1.34, "C4–C5": 1.5, "C5–H6": 1.1, "C5–H7": 1.1, "C4–N8": 1.45}, "bader_charge_e": -2.05, "bader_charges_e": {"C1": -0.04, "H2": 0.02, "H3": 0.04, "C4": 0.28, "C5": -0.6, "H6": 0.02, "H7": 0.04, "N8": -1.81}, "work_function_eV": {"clean": 4.94, "with_it": 4.64}, "d_band_centre_of_the_bonded_atoms_when_clean_eV": 0.57, "largest_move_of_a_slab_atom_Å": 0.45, "poses_and_their_eV_above_it_on_the_structures_mesh": [["C to 1 Si; N to 2 Si and 1 Ta", 0.0], ["C to 1 Ta (×2); C to 1 Si; N to 1 Si and 2 Ta", 0.06], ["C to 1 Si; N to 1 Si and 2 Ta", 0.15], ["C to 1 Si (×2); N to 1 Si and 2 Ta", 0.18], ["C to 1 Si; C to 1 Ta; N to 1 Si and 1 Ta", 0.24]], "structure_Å": "C1 0.00 0.00 2.55; H2 -0.41 1.01 2.60; H3 0.52 -0.37 3.43; C4 -0.14 -0.78 1.46; C5 0.40 -2.17 1.35; H6 -0.42 -2.91 1.36; H7 1.08 -2.40 2.18; N8 -0.77 -0.28 0.26; Si(s) 1.30 -2.30 -0.36; Ta(s) 0.56 -0.04 -1.62; Si(s) -2.07 -1.18 -0.66; Si(s) -0.98 1.55 0.02"}, "run_times": ["a search for a fragment's poses with the learned potential PET-MAD (95 atoms): 899 s on 16 vCPUs (Intel Xeon).", "relaxations with a learned potential, and not DFT (95 atoms): 21 s on one shared H100.", "rev-vdW-DF2 relaxation of a slab, 6 runs (87 to 95 atoms): 36 to 674 s each on 16 vCPUs (AMD EPYC, Intel Xeon).", "rev-vdW-DF2 single point on a slab, with a search for lower electronic states, 4 runs (87 to 95 atoms): 24 to 461 s each on 16 vCPUs (AMD EPYC).", "r²SCAN+rVV10 single point on a slab, with a search for lower electronic states, 2 runs (87 to 95 atoms): 135 to 211 s each on 16 vCPUs (AMD EPYC).", "optB88-vdW single point on a slab, with a search for lower electronic states, 2 runs (87 to 95 atoms): 43 to 69 s each on 16 vCPUs (AMD EPYC).", "RPBE single point on a slab, with a search for lower electronic states, 2 runs (87 to 95 atoms): 48 to 52 s each on 16 vCPUs (AMD EPYC).", "rev-vdW-DF2 force constants of an adsorbate by finite differences in the DFT code, 2 runs (95 atoms): 565 to 626 s each on 16 vCPUs (AMD EPYC)."]}